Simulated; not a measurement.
{"formula": "Ba3Al3As5", "space_group": "R-3c", "property": "point defect", "of": {"defect": "Se on As's site", "site": ["As", "18e", 0.6306, 0, 0.25]}, "method": {"name": "r²SCAN+rVV10 supercell at one k-point, searched from several starting structures in PBEsol, corrected for its size, and set against HSE06's band edges", "program": "VASP 6.6.1, with our DFT code for the band edges and the permittivity, and pydefect 0.10.1 for the correction"}, "notes": ["The remaining notes are on the crystal's structure and ground state.", "The gap in r²SCAN+rVV10 is typically 20 to 30% too narrow, by our tests."], "caution": "Some of these results are doubtful; see the notes after them.", "structure": {"cell": {"a": 14.969, "c": 29.713}, "sites": [["Ba", "6a", 0, 0, 0.25], ["Ba", "12c", 0, 0, 0.1017], ["Ba", "36f", 0.0243, 0.472, 0.3272], ["Al", "18e", 0.271, 0, 0.25], ["Al", "36f", 0.0315, 0.4767, 0.0489], ["As", "18e", 0.6306, 0, 0.25], ["As", "36f", 0.0393, 0.2237, 0.9313], ["As", "36f", 0.0633, 0.1988, 0.3117]], "relaxed_in": "r²SCAN+rVV10", "starting_structure": "a measured one from the Crystallography Open Database"}, "values": {"host_band_gap_eV": 1.95, "stable_charges": [1, 0, -1], "transition_levels": [{"charges": "+1/0", "above_valence_band_eV": 1.85, "below_conduction_band_eV": 0.09, "kind": "shallow donor"}, {"charges": "0/-1", "above_valence_band_eV": 1.85, "below_conduction_band_eV": 0.09}], "formation_energy_with_fermi_level_at_valence_band_top_eV": {"+1": -0.26, "0": 1.59, "-1": 3.45}, "formation_energy_with_fermi_level_in_mid_gap_eV": 0.71, "growth_for_these_energies": {"favours_the_defect": "most", "chemical_potentials_from_elements_at_0_K_eV": {"Se": -2.82, "As": -1.22}, "in_equilibrium_with": ["elemental Al", "solid AlAs from the Materials Project", "solid BaSe from the Materials Project"]}}, "ground_state": {"method": "r²SCAN+rVV10", "program": "our DFT code", "energy_above_hull_meV_per_atom": 0, "magnetic_order": "none"}, "notes_on_the_results": {"notes": ["Charges from +1 to −1 were calculated, in a supercell of 66 atoms whose images lie 13.1 Å apart. There, at one mean-value k-point, away from Γ, VASP relaxed 13 defect structures with PBEsol, and then, with r²SCAN+rVV10, the best at each charge that the defect held. A relaxation stops, often at its first step in the second functional, once it is predicted to gain under 4 meV more in the first or 8 meV in the second, and that gain is counted. One that runs out of steps may have up to 50 meV left. The size correction (after Kumagai and Oba) uses a static permittivity of 16.1. Of three sites it is on the one that is lowest at a charge of +1, by 0.15 and 0.59 eV in PBEsol. Its other charges were started only there, and on another site its levels may differ.", "Aligned by the mean electrostatic potential, HSE06's valence-band top lies 0.22 eV below r²SCAN+rVV10's, and its conduction-band bottom 0.13 eV above r²SCAN+rVV10's, whose gap is 1.60 eV with the supercell's settings. Unless it is said below, a deep level stays put while those edges move, so its depth changes by that edge's shift.", "The level (+1/0) is shallow: no deeper state of its electron was found by a search that began in PBEsol, and a hydrogen-like model with a calculated band mass of 1.8 free-electron masses binds it by roughly 0.094 eV.", "At a charge of +1, it has 2 Al at 2.45 Å, where As had 2 Al at 2.41 Å. At a charge of −1, it has 2 Al at 2.39 to 2.69 Å and 1 Ba at 3.30 Å, where As had 2 Al at 2.41 Å and 1 Ba at 3.45 Å, and lies 0.3 Å off the site.", "At a charge of −1 the extra electrons spread widely from each of the search's usual starting structures that settled in PBEsol, whose conduction band lies too low. So four distorted starting structures were relaxed again at a k-point where that band lies 0.15 eV higher. The lowest structure that kept those electrons localised was relaxed in r²SCAN+rVV10 at the usual k-point, and kept them there too.", "With the Fermi level less than 0.26 eV above the valence-band top its energy is below zero, so it would form until it had pushed the Fermi level back.", "The level (0/−1) lies so near the conduction-band bottom that the charge −1 may not be stable. Only the nearest neighbours are listed, so longer bonds may be left out."], "on_the_method": {"known_error": "Twenty donors' levels were 0.15 eV from measured ones on average, but the seven deeper than 0.1 eV were 0.4 off and the worst 1.4; formation energies were 0.5 eV off for Schottky and Frenkel pairs, nearly all in halides, and a like calculation of neutral oxygen vacancies was 0.8 eV off."}}, "run_times": {"this_property": ["Our DFT code, r²SCAN single point, 2 runs (66 atoms): 17 s (9 k-points) and 25 s (3×3×3 k-mesh) on 16 vCPUs (AMD EPYC).", "Our DFT code, r²SCAN single point with band energies, 3 runs (66 atoms): from 31 s (16 k-points, bands at 4 k-points) to 75 s (9 k-points, bands at 25 k-points) on 16 vCPUs (AMD EPYC), summing to 2.9 min.", "Our DFT code, HSE06 single point (66 atoms, 4 k-points): 9.6 min on 32 vCPUs (AMD EPYC).", "Our DFT code, r²SCAN DFPT Γ-point phonons, permittivity and Born charges with their ground state (66 atoms, 2×2×2 k-mesh, further k-points of its own for the field's response): 7.6 min on 16 vCPUs (AMD EPYC).", "pydefect, finite-size charge corrections, 13 runs: 3 to 5 s each on 4 vCPUs (Intel Xeon), summing to 42 s.", "Its runs, timed or not, include those on the perfect crystal, and any on an element, but not those behind its hull of competing phases."]}}